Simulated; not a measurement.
{"formula": "Gd2Ni2Sn", "space_group": "Cmmm", "property": "Bader charges", "method": {"name": "r²SCAN, with Bader's analysis of the density", "program": "our DFT code", "known_error": "In our tests on over 100 crystals, our DFT code's and VASP's mean charges of an element differed by 0.01 e in the median, and by about 0.3 e at most, in perchlorates, where our DFT code's match a calculation with all the electrons."}, "notes": ["A Bader charge is not an oxidation state: in a salt it's usually smaller, and in an alloy it also counts how the atoms share the space.", "Our own script averages the atoms' charges, and gives any maximum of the density on a bond between two like atoms of a non-metal or metalloid to those atoms.", "Electrons between the atoms, as in an electride, count as an atom's unless the density has a maximum there.", "The values leave out spin–orbit coupling.", "The remaining notes are on the crystal's structure and ground state.", "r²SCAN can choose the wrong magnetic order in a metal."], "caution": "The crystal's structure or ground state is in some doubt; see the notes after the results.", "values": {"mean_charges_e": {"Gd": 1.41, "Ni": -0.93, "Sn": -0.96}, "mean_basin_volumes_Å3": {"Gd": 18.1, "Ni": 17.9, "Sn": 30.9}}, "structure": {"cell": {"a": 3.981, "b": 13.906, "c": 3.715}, "sites": [["Gd", "4i", 0, 0.1363, 0], ["Ni", "4j", 0, 0.3018, 0.5], ["Sn", "2c", 0.5, 0, 0.5]], "relaxed_in": "r²SCAN", "starting_structure": "a calculated one from the Open Quantum Materials Database"}, "ground_state": {"method": "r²SCAN", "program": "our DFT code", "energy_above_hull_meV_per_atom": 34, "magnetic_order": "antiferromagnetic", "kind_of_order_is_decided_in_this_method": false}, "notes_on_the_results": {"notes": ["The remaining notes are on the crystal's structure and ground state.", "The magnetic order is undecided, since the lowest states are too close to rank with confidence."]}, "run_times": {"this_property": ["Our DFT code, r²SCAN single point with Bader charges (10 atoms, 480 k-points, spin-polarised): 38 s on 16 vCPUs (Intel Xeon)."]}}